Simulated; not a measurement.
{"what": "Modifying a surface, as before an etch: added HCl, on bare α-Al₂O₃(1-102)", "coverage": "8 HCl molecules in the cell, which is 6.6 per nm², or 8/5 for each (1×1) cell of the unreconstructed face", "series": "The coverage changes, through 1, 2, 5, 8, 10 and 15 in the cell.", "method": "Plane-wave PAW DFT in our DFT code, with a smooth cutoff centred on 570 eV, a Γ-centred 2×2 mesh, a dipole correction, and Gaussian smearing of 0.02 eV, extrapolated to zero. Slabs and gases were relaxed in r²SCAN+rVV10. RPBE, rev-vdW-DF2 and HSE06 are single points on the r²SCAN+rVV10 structures and lattice, and of those only rev-vdW-DF2 has dispersion. The cell keeps the untreated lattice, so a modified layer can be strained. Energies have no zero-point, thermal or spin–orbit terms, and none is a barrier. Each slab's energy had a search for lower electronic states, spin-polarised ones included (a lighter one in HSE06). Each gas is the lowest of a few shapes, in each functional's own lowest spin, which needn't be the measured ground state.", "starting_surface": "Al₆₀O₉₀, over 121.7 Å². The slab was cut from the bulk crystal, with 3 layers of five planes, of which the lowest is held. Its back is bare and relaxed.", "search": "Basin hopping with short anneals, on the learned potentials PET-MAD-XS and PET-MAD-S (1.6), which have no spin, tried 14,788 structures, with the added atoms on the surface, in its bonds and beneath it. From the lowest, 200 more were tried on another learned potential. The lowest structures with other added elements were also tried here, first on a learned potential. The surface's own atoms could move, but none was added or lost. A structure didn't count if a molecule had come off (but for a hydride that hydrogen bonds hold), if two like added atoms had bonded, if one lay among the held atoms, or if it stood over 6 Å above the starting top. DFT calculated 19 of them and relaxed 19, with PET-MAD-S choosing the optimiser's steps. The lowest in this cell needn't be the real surface's form, nor one that it can reach.", "known_errors": "This surface's values haven't been checked against measurements. On elemental metals, r²SCAN+rVV10 overbound 14 measured adatoms by a mean 12% of their bonds (0.41 eV), and RPBE erred by 5%. Against nine measured enthalpies of reactions among main-group gases, the bare electronic energies were off by a mean 2% (0.16 eV) in r²SCAN+rVV10, 8% in RPBE, 5% in rev-vdW-DF2 and 2% in HSE06. Against four of tungsten's fluorides, which also lack spin–orbit coupling, r²SCAN+rVV10 overbound by a mean 7% (0.9 eV). Removal energies haven't been checked against measurements, and aren't etch rates. They can jump by several eV between coverages, with how well the hole heals. Of about 1,600 whose remaining atoms another calculation also reached, a fifth were over 10% lower with the rest in its lowest known form. RPBE's removal energies can be far below the others'. In one test each on Si, TiN and HfO₂, relaxing the slabs in RPBE at its own volume raised them by 1, 5 and 19% (up to 0.65 eV), which closed under a fifth of that difference. A second search, twice as hard and from another seed, ended over 0.05 eV a cell above or below the first in 3 of 78 plain overlayers, and in 33 of 76 rebuilt layers. Those 33 differed by a median 3% of the mean reaction energy (0.04 eV), and four by over 10%. On the same structures and one k-point, VASP differed from our DFT code by a mean 0.7% in both 173 reaction energies (0.01 eV) and 100 removal energies (0.03 eV). Lower structures can still have been missed. A rebuilt layer's shift of levels depends on the structure that its search ended in, which all the methods share. In 76 such layers a second search moved it by a mean 22% (0.24 eV) in r²SCAN+rVV10, and by up to 2 eV, with a change of sign. It moved 78 plain overlayers' shifts by a mean 4%, and seven of those by 0.05 to 0.5 eV.", "lowest_structure_in_r²SCAN+rVV10": "Back bonds broken in the cell: 4. Added atoms that lie beneath a neighbour, other than H on N, O or a halogen: 0. Atoms other than H, N, O, S and halogens that lie over 1.2 Å from the starting places that they best match: 1 Al (up to 2.6 Å; 1 lifted by over 1.5 Å, and at most 1.9). Still whole: 0 of the 8 HCl. A structure with no broken back bond, and no added atom beneath a neighbour, is within 0.01 eV for each added atom, which is too near to rank.", "reaction_energies_eV (negative is downhill)": [{"reaction": "HCl(g) → HCl(surface, split or whole)", "mean_from_the_starting_surface": {"r²SCAN+rVV10": -1.78, "RPBE": -1.1, "rev-vdW-DF2": -1.61, "HSE06": -1.47}, "methods_on_its_sign": "they agree", "mean_from_5_to_8_in_the_cell": {"r²SCAN+rVV10": -1.35, "RPBE": -0.64, "rev-vdW-DF2": -1.19, "HSE06": -1.02}}], "taking_off_an_atom": {"about": "The energy to take one atom of the surface into the gas, alone or with ligands from within 5 Å. PET-MAD-S ranked up to 12 unlike atoms that have enough within that reach, mostly with only their own and the nearest others, and DFT relaxed what the easiest of those left behind. That had no further search, so each value is an upper bound on its reaction's energy in this cell. A lone atom was taken from a modified site. Bonds and moves are net changes, since a like atom can drop into the hole. Only these products were tried.", "from_this_surface": [{"leaves_as": "AlCl₃(g)", "its_unpaired_electrons_in_r²SCAN+rVV10": 0, "energy_eV": {"r²SCAN+rVV10": 3.78, "RPBE": 1.93, "rev-vdW-DF2": 3.5, "HSE06": 2.79}, "methods_on_the_sign": "they agree", "bonds_cut": {"Al–O": 2, "Al–Cl": 2}, "net_bonds_gained_by_the_rest": {"Al–O": 1}, "its_ligands": "It had 2 of its 3 ligands, and took 1 from other atoms.", "atoms_tried": 12, "largest_move_of_the_rest_Å": 1.37}, {"leaves_as": "H₂O(g)", "its_unpaired_electrons_in_r²SCAN+rVV10": 0, "energy_eV": {"r²SCAN+rVV10": 3.02, "RPBE": 1.6, "rev-vdW-DF2": 2.66, "HSE06": 2.51}, "methods_on_the_sign": "they agree", "bonds_cut": {"Al–O": 3, "O–H": 1}, "net_bonds_gained_by_the_rest": {"Al–Cl": 1, "Al–O": -2}, "its_ligands": "It had 1 of its 2 ligands, and took 1 from other atoms.", "atoms_tried": 12, "largest_move_of_the_rest_Å": 1.48}]}, "the_modified_layer": {"about": "All in r²SCAN+rVV10, as means over each group. For the surface's own atoms, two numbers are the values before and after the modification. Bonds are judged by distance. A back bond joins two of the starting surface's atoms, other than H and terminal groups, and counts as broken once it's 25% longer or another atom has gone into it. ICOHP (more negative for a stronger covalent bond, and not a bond energy) and the bond order ICOBI come from our DFT code's own, still provisional projection, and compare only between bonds of the same elements. Bader's charges are left out where their basins are in doubt. Löwdin's depend on the projection, and show only trends.", "added_atoms": [{"atoms": "7 Cl, bonded to 1 Al", "height_over_those_Å": 2.0, "Bader_charge_e": -0.81, "Löwdin_charge_e": -0.31, "Cl–Al": {"length_Å": 2.183, "range_Å": [2.07, 2.25], "ICOHP_eV": -6.74, "ICOBI": 0.75}}, {"atoms": "1 Cl, bonded to 2 Al", "height_over_those_Å": 1.31, "Bader_charge_e": -0.84, "Löwdin_charge_e": -0.15, "Cl–Al": {"length_Å": 2.28, "range_Å": [2.22, 2.34], "ICOHP_eV": -5.01, "ICOBI": 0.55}}, {"atoms": "8 H, bonded to 1 O", "height_over_those_Å": 0.72, "Bader_charge_e": 0.63, "Löwdin_charge_e": 0.41, "H–O": {"length_Å": 0.983, "ICOHP_eV": -8.82, "ICOBI": 0.73}}], "lowest_and_highest_added_atom_over_the_starting_top_Å": [-0.49, 3.3], "mean_distance_to_the_nearest_like_added_atom_Å": {"H": 3.02, "Cl": 3.35}, "the_surface's_atoms": [{"atoms": "7 Al, bonded to 1 Cl of the added atoms", "rise_Å": 0.19, "Bader_charge_e": [2.58, 2.58], "change_of_Löwdin_charge_e": -0.18, "back_bonds_an_atom": {"before": 5.0, "kept": 5.0}, "kept_back_bonds": {"to": "O", "length_Å": [1.869, 1.938], "ICOHP_eV": [-5.0, -4.27], "ICOBI": [0.459, 0.371]}}, {"atoms": "1 lifted Al, bonded to 2 Cl of the added atoms", "rise_Å": 1.93, "Bader_charge_e": [2.58, 2.53], "change_of_Löwdin_charge_e": -0.25, "back_bonds_an_atom": {"before": 5.0, "kept": 2.0, "broken": 3.0}, "kept_back_bonds": {"to": "O", "length_Å": [1.801, 1.787], "ICOHP_eV": [-6.09, -5.53], "ICOBI": [0.563, 0.528]}}, {"atoms": "8 O, bonded to 1 H of the added atoms", "rise_Å": 0.13, "Bader_charge_e": [-1.71, -1.54], "change_of_Löwdin_charge_e": 0.14, "back_bonds_an_atom": {"before": 3.1, "kept": 2.9, "broken": 0.2}, "kept_back_bonds": {"to": "Al", "length_Å": [1.854, 1.945], "ICOHP_eV": [-5.41, -4.17], "ICOBI": [0.492, 0.354]}}], "broken_back_bonds_in_the_cell": 4}, "levels_eV": {"about": "The edges are the highest filled and lowest empty levels on the mesh, from the vacuum over the top face. The whole slab's are often states of its untreated back, so the upper half's take only levels with a third or more of their weight above about the starting slab's middle, and can jump by 1 eV or more as a level crosses that share. They are a thin slab's, which may be surface states, and aren't the bulk's ionisation energy or electron affinity.", "edges": {"r²SCAN+rVV10": {"before": {"whole_slab": [-6.56, -1.76], "upper_half": [-6.56, -1.76]}, "after": {"whole_slab": [-8.07, -3.75], "upper_half": [-8.07, -2.66]}}, "HSE06": {"before": {"whole_slab": [-7.35, -1.57], "upper_half": [-7.35, -1.57]}, "after": {"whole_slab": [-8.7, -3.65], "upper_half": [-8.7, -2.44]}}}, "rise_of_the_vacuum_level_over_the_held_atoms'_potential": {"r²SCAN+rVV10": 2.05, "RPBE": 2.04, "rev-vdW-DF2": 1.89, "HSE06": 2.14}}, "other_structures": {"others_that_r²SCAN+rVV10_relaxed_to_within_0.01_to_0.2_eV_a_cell": 8, "some_with_other_sites_or_bonds (which needn't be the next lowest)": [{"r²SCAN+rVV10_energy_above_this_one_eV_a_cell": 0.13, "added_atoms": "8 Cl bonded to 1 Al; 8 H bonded to 1 O. Broken bonds of the surface's own: 0."}]}, "structure": {"about": "Relaxed in r²SCAN+rVV10, in Cartesian Å, and without its 80 deepest atoms.", "cell": [[10.798, 0.0, 0.0], [0.674, 11.272, 0.0], [0.0, 0.0, 28.0]], "added": ["Cl 7.31 1.86 14.30", "Cl 10.56 11.18 12.94", "Cl 10.58 3.07 12.89", "Cl 8.67 7.41 12.86", "Cl 4.11 1.02 12.83", "Cl 3.87 9.06 12.82", "Cl 6.33 4.94 12.80", "Cl 2.15 5.32 12.74", "H 6.76 11.05 12.35", "H 1.57 2.35 11.85", "H 8.20 4.60 11.84", "H 4.05 6.73 11.83", "H 2.64 10.43 11.83", "H 4.36 3.65 11.80", "H 11.06 6.03 11.79", "H 6.81 3.06 10.50"], "others": ["Al 8.07 1.11 12.52", "O 7.60 11.12 11.86", "O 2.38 11.05 11.10", "O 8.34 2.05 11.08", "O 2.17 2.45 11.07", "O 8.82 4.72 11.07", "O 4.60 6.87 11.03", "O 4.19 4.18 10.99", "O 10.81 6.53 10.99", "O 6.57 8.78 10.95", "O 11.26 9.17 10.92", "Al 8.91 6.68 10.85", "Al 9.85 3.13 10.82", "Al 3.30 0.94 10.81", "Al 4.81 8.86 10.80", "Al 5.71 5.41 10.76", "Al 11.32 11.00 10.73", "Al 2.32 4.38 10.71", "Al 8.02 9.82 10.66", "Al 1.43 7.77 10.50", "O 10.61 1.51 10.10", "O 4.68 10.58 10.07", "O 9.53 10.81 10.06", "O 0.54 4.06 10.05", "O 7.17 6.30 10.05", "O 2.99 8.56 9.99", "O 8.84 8.31 9.97", "O 6.47 3.81 9.96", "O 2.23 6.09 9.95", "O 4.65 1.73 9.94", "Al 8.63 1.28 9.35", "Al 6.96 8.00 9.29", "Al 1.26 2.34 9.28", "Al 10.34 9.15 9.27", "Al 2.84 10.28 9.26", "Al 4.62 3.38 9.26", "Al 7.98 4.67 9.24", "Al 3.75 6.87 9.23", "Al 0.38 5.72 9.22", "Al 5.43 0.25 9.18", "O 4.83 5.37 8.95", "O 9.00 3.17 8.95", "O 2.76 3.59 8.94", "O 2.34 0.88 8.93", "O 7.20 10.01 8.93", "O 9.39 5.86 8.91", "O 5.17 8.07 8.90", "O 1.02 10.40 8.89", "O 0.59 7.65 8.85", "O 6.92 1.27 8.83", "O 9.44 0.98 7.60", "O 7.69 7.75 7.59", "O 0.67 2.79 7.58", "O 9.71 9.57 7.57", "O 7.29 5.06 7.57", "O 3.52 9.99 7.57", "O 5.29 3.22 7.55", "O 3.10 7.30 7.55", "O 1.09 5.46 7.55", "O 4.82 0.54 7.50", "Al 9.64 2.88 7.24", "Al 7.89 9.69 7.23", "Al 2.18 4.00 7.22", "Al 5.47 5.14 7.22", "Al 11.20 10.81 7.22", "Al 3.01 0.65 7.21", "Al 8.79 6.30 7.20", "Al 4.60 8.53 7.20", "Al 6.38 1.76 7.18", "Al 1.29 7.40 7.16"]}, "run_times": ["r²SCAN+rVV10 relaxation of the starting surface in our DFT code, with other functionals' single points (150 atoms): 1,498 s on 16 vCPUs (Intel Xeon).", "r²SCAN+rVV10 relaxations of a gas in our DFT code, with other functionals' single points, 3 runs (2 to 4 atoms): 64 to 800 s each on 8 vCPUs (AMD EPYC).", "relaxations with the treatment undone, on the learned potential PET-MAD-S (1.6): 48 s on 16 vCPUs (AMD EPYC 9755).", "HSE06 single points in our DFT code, from r²SCAN+rVV10's states (150 atoms): 586 s on 32 vCPUs (Intel Xeon).", "basin hopping on the learned potentials PET-MAD-XS and PET-MAD-S (1.6), 2 runs (166 atoms): 8,564 to 9,931 s each on 16 vCPUs (AMD EPYC).", "random changes to structures, with no calculation: 12 s on 4 vCPUs (AMD EPYC).", "relaxations with a learned potential, and not DFT, 3 runs (166 atoms): 2 to 43 s each on one shared H100.", "r²SCAN+rVV10 relaxations of a coverage's candidates in our DFT code, with other functionals' single points (166 atoms): 2,324 s on 16 vCPUs (AMD EPYC).", "r²SCAN+rVV10 relaxations of the surfaces that products leave behind, in our DFT code, with other functionals' single points (163 atoms): 1,950 s on 16 vCPUs (Intel Xeon).", "HSE06 single points in our DFT code, from r²SCAN+rVV10's states (166 atoms): 81 s on one H100."]}